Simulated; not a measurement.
{"step": "Al(CH3)3Br* → Al(CH3)2Br* + CH3*", "face": "W(110)", "about": "Part of a network of reactions for the thermal atomic layer deposition of W on itself. The slab was cut from the crystal at rev-vdW-DF2's lattice (a = 3.172 Å), and is 6.7 Å thick, with its lowest 50% of atoms held. In rev-vdW-DF2's tests of this slab with Cl, CO and an adatom, a finer k-mesh than the energies' moved an energy of adsorption by up to 0.04 eV (2.1%), a wider cell (where the site was the same) by 0.010 eV (0.5%), and more held layers by 0.02 eV (0.8%), where the percentages are of those energies' mean size.", "method": "Plane-wave PAW DFT in our DFT code. rev-vdW-DF2 made the structures and vibrations, from starts that learned potentials proposed, and r²SCAN+rVV10, optB88-vdW and RPBE are single points on those structures. optB88-vdW is close kin to rev-vdW-DF2, so their agreement shows little, and RPBE has no dispersion, so it binds large fragments too weakly. A star marks what is adsorbed. Each fragment is alone in its cell on a clean face, where a film that grows is crowded and rough. Energies are electronic, with no zero-point energy unless they say so. The slab is W64, with its lowest 32 atoms held, in a cell of 1.14 nm² by 25 Å, with a dipole correction. Its k-mesh is 3×3 for structures and 3×3 for energies, which are extrapolated from a Gaussian smearing of 0.2 eV. Each energy had a search for lower electronic states. rev-vdW-DF2's also tested for a magnet, and the other methods have spin only where it found one. Wavenumbers are with the slab held still, so by the reduced mass the stretch of a bond to one of its atoms is too low, by up to about half where that atom is much the lighter. Reactants and products are each at their lowest found, and apart, from runs that aren't among those timed here. Atoms count as bonded within 1.22 times the sum of their covalent radii plus 0.1 Å, and hollows of different stacking aren't told apart.", "search": "The learned potential PET-MAD began 18 scans and 40 guesses with the bonds half made, and refined the lowest, which it also tried at 24 other places. Another learned potential climbed from 32 copies of the lowest tops. DFT tried 1 of the lowest paths, and a lower one may exist. Moves between sites and conformers are taken to be faster than the step. One calculator jumped between all these structures, which is the likely cause of any warning on its trajectory's energy.", "known_errors": ["Against 15 barriers of small molecules on Ru, Rh, Ir and NiAl, derived from measurements (three are those of functionals that match molecular beams, one of them RPBE), the mean absolute error was 0.41 eV (46% of the mean size) in rev-vdW-DF2, 0.50 (55%) in r²SCAN+rVV10, 0.35 (39%) in optB88-vdW and 0.16 (18%) in RPBE. On average rev-vdW-DF2 put the 7 from the gas 0.56 eV (77%) too low, the 5 splittings on the surface 0.29 eV (31%) too low and the 3 recombinations 0.28 eV (22%) too high. In rev-vdW-DF2, 29 differences between them of over 0.2 eV (0.87 on average) were 58% off, and 86% had the right sign. So rev-vdW-DF2 missed our pass mark (0.2 eV and 25%, with differences under 50% off and 85% right in sign). RPBE met it. Trends between faces are barely tested. No measured case had a halogen, a precursor or a large ligand, or was on Mo or a silicide.", "In all 26 whole reactions that were checked against tabulated enthalpies (of metal halides, carbonyls and RuO₄), all four methods put the way from the gaseous precursor to the film too far uphill, by a mean 1.6 to 1.9 eV a molecule (47% to 57% of the mean size). Their spread doesn't show this error, and how it's shared among the steps is unknown.", "A random 162 steps were searched again on PET-MAD alone, about three times as hard and from another seed. In rev-vdW-DF2 its top was over 0.1 eV lower (about 14% of a typical barrier) in 24, and that much higher in 11. Only 10 of the lower ones were converged saddles that lead to the products, and those were at most 0.5 eV lower.", "As a test of the program alone, VASP made r²SCAN+rVV10 single points on the same structures for 1099 steps of smaller fragments without spin. Its barriers differed from our DFT code's by a mean 0.004 eV (0.6% of their mean size), and by at most 0.03."], "outcome": "The top is a saddle that was converged on DFT's forces, with a negative curvature along its mode. DFT relaxations from its two sides gave the structures before and after it. Those could stop at 0.05 eV/Å, so either may be a shelf and no true minimum. The Al–C distance is already 2.70 Å in the minimum before this saddle, as such a bond is stretched in the reactant too.", "top_above_the_reactants_eV": {"rev-vdW-DF2": 0.03, "r²SCAN+rVV10": 0.02, "optB88-vdW": 0.04, "RPBE": 0.03, "range": "0.02 eV, of values near zero (0.02 eV without RPBE)"}, "rates": {"about": "By transition-state theory, at kT/h over the highest in free energy of the top and the two sides, with no tunnelling, diffusion or count of equivalent paths. Where two fragments meet, a constant is per site, and is to be multiplied by both coverages. The adsorbate's atoms vibrate harmonically on a rigid slab, with imaginary modes and those under 50 cm⁻¹ raised to that, which understates the entropy of what is loosely bound.", "°C": [200, 300, 400], "forward": {"rev-vdW-DF2_zero_point_change_to_the_top_eV": -0.02, "rev-vdW-DF2_prefactor_over_the_top_at_300_°C_per_s": "3.8e+12", "log10_rate_constant_per_s": {"rev-vdW-DF2": [12.4, 12.4, 12.5], "r²SCAN+rVV10": [12.5, 12.5, 12.6], "optB88-vdW": [12.3, 12.3, 12.4], "RPBE": [12.4, 12.5, 12.5], "range": [0.2, 0.2, 0.2], "range_without_RPBE": [0.2, 0.2, 0.2]}}}, "in_rev-vdW-DF2": {"apart": {"Al(CH3)3Br*": "Al to 3 W; Br to 3 W; C to 1 W; C to 2 W; H to 1 W", "CH3*": "C to 3 W"}, "along_the_path": {"before": {"eV_against_the_top_on_the_structures_mesh": -0.03, "parting_Al1–C3_Å": 2.7, "bonded": "Al to 3 W; Br to 3 W; C to 2 W; H to 1 W; C to 1 W"}, "top": {"eV_against_the_top_on_the_structures_mesh": 0.0, "parting_Al1–C3_Å": 2.9, "bonded": "Al to 3 W; Br to 3 W; C to 2 W; H to 1 W; C to 1 W"}, "after": {"eV_against_the_top_on_the_structures_mesh": -0.2, "parting_Al1–C3_Å": 3.27, "bonded": "Al to 3 W; Br to 3 W; C to 3 W; H to 1 W (×2); C to 1 W"}}, "at_the_top": {"bonds_to_the_slab_Å": {"Al1–W(s)": [2.7, 2.77, 2.86], "Br2–W(s)": [2.7, 2.73, 2.8], "C3–W(s)": [2.33, 2.41], "H6–W(s)": [2.02], "C11–W(s)": [2.54]}, "own_bonds_Å": {"Al1–Br2": 2.96, "C3–H6": 1.16, "Al1–C7": 1.97, "Al1–C11": 2.06}, "bader_charge_e": -0.73, "bader_charges_e": {"Al1": 1.74, "Br2": -0.54, "C3": -0.47, "C7": -0.69, "C11": -0.75}, "work_function_eV": {"clean": 5.02, "with_it": 4.39}, "d_band_centre_of_the_bonded_atoms_when_clean_eV": 0.0, "largest_move_of_a_slab_atom_Å": 0.13, "wavenumbers_cm-1": "127i 67 75 77 94 119 129 141 147 169 202 249 250 282 318 407 440 490 619 622 624 646 678 756 1170 1177 1221 1313 1329 1367 1399 1404 1449 2334 2745 2837 2907 2922 2926 2987 2999 3011", "structure_Å": "Al1 0.00 0.00 2.29; Br2 -2.95 -0.03 2.16; C3 2.55 -1.34 1.95; H4 2.39 -2.35 2.37; H5 2.32 -0.63 2.77; H6 3.71 -1.27 2.00; C7 -0.05 -0.84 4.08; H8 -0.08 -1.93 3.99; H9 -0.94 -0.51 4.64; H10 0.83 -0.57 4.68; C11 0.12 2.02 2.63; H12 0.97 2.02 3.33; H13 -0.82 2.17 3.19; H14 0.26 2.97 2.06; W(s) -1.49 -0.97 0.05; W(s) 1.24 -0.92 0.08; W(s) 0.34 1.68 0.12; W(s) -4.31 -0.93 0.02; W(s) -2.48 1.70 0.01; W(s) 3.95 -0.94 0.03"}}, "notes": ["Al(CH3)2Br* has no energy, as it relaxed to Al(CH3)2* + Br*."], "doubts": ["Some of these results are doubtful; see the notes after them."], "notes_on_the_results": {"doubts": ["Al(CH3)3Br* is 1.38 eV higher in rev-vdW-DF2 in the lowest pose found with no bond past the usual limit."]}, "run_times": ["a search for a fragment's poses with the learned potential PET-MAD (78 atoms): 552 s on 16 vCPUs (AMD EPYC).", "a search for a step's saddles with the learned potential PET-MAD (78 atoms): 1,153 s on 16 vCPUs (Intel Xeon).", "rev-vdW-DF2 search for a saddle and its ends in our DFT code, with the learned potential PET-MAD choosing the steps, 2 runs (78 atoms): 470 to 1,460 s each on 16 vCPUs (AMD EPYC, Intel Xeon).", "rev-vdW-DF2 relaxation of a slab in our DFT code (64 atoms): 78 s on 16 vCPUs (Intel Xeon).", "rev-vdW-DF2 single point on a slab in our DFT code, with a search for lower electronic states, 3 runs (64 to 78 atoms): 122 to 692 s each on 16 vCPUs (AMD EPYC, Intel Xeon).", "r²SCAN+rVV10 single point on a slab in our DFT code, with a search for lower electronic states, 2 runs (64 to 78 atoms): 151 to 598 s each on 16 vCPUs (AMD EPYC, Intel Xeon).", "optB88-vdW single point on a slab in our DFT code, with a search for lower electronic states, 2 runs (64 to 78 atoms): 45 to 54 s each on 16 vCPUs (AMD EPYC).", "RPBE single point on a slab in our DFT code, with a search for lower electronic states, 2 runs (64 to 78 atoms): 29 to 74 s each on 16 vCPUs (AMD EPYC).", "searches for saddles and their ends with a learned potential, and not DFT (78 atoms): 25 s on one shared H100.", "rev-vdW-DF2 force constants of an adsorbate by finite differences in our DFT code, 3 runs (78 atoms): 785 to 2,771 s each on 16 vCPUs (AMD EPYC, Intel Xeon)."]}